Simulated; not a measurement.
{"formula": "SrBiMnFeO6", "space_group": "R3", "property": "surface energy and band edges", "of": {"face": "(1 0 -1 4)", "terminations": ["2 O, with Bi at 0.91 Å beneath it as cut", "2 O, with O at 1.14 Å beneath it as cut"]}, "method": {"name": "r²SCAN+U (U = 1.7 eV on Mn and 2.5 eV on Fe) on a slab, with HSE06 for the band edges that are marked so", "program": "dft"}, "notes": ["The slab's two sides differ, so its energy and stress are their means, and any pair of numbers is in the order of the terminations.", "With a U, the d or f electrons at a face may have several states, and no other was sought.", "The slab is bare and stoichiometric. A learned potential (PET-OMat) chose its cut and starting positions, from which r²SCAN+U relaxed it, with its middle held.", "The values leave out spin–orbit coupling.", "The remaining notes are on the crystal's structure and ground state.", "In our tests on oxides, the gap in r²SCAN with a U missed measured ones by 0.5 eV on average, and was about as often too wide as too narrow.", "r²SCAN+U can choose the wrong magnetic order, or give one to a crystal that really has none."], "caution": "Some of these results are doubtful; see the notes after them.", "structure": {"cell": {"a": 5.507, "c": 13.349}, "sites": [["Sr", "3a", 0, 0, 0], ["Bi", "3a", 0, 0, 0.4788], ["Mn", "3a", 0, 0, 0.2518], ["Fe", "3a", 0, 0, 0.7533], ["O", "9b", 0.0214, 0.554, 1.0109], ["O", "9b", 0.1139, 0.3425, 0.8399]], "relaxed_in": "r²SCAN+U (U = 1.7 eV on Mn and 2.5 eV on Fe)", "starting_structure": "a calculated one from the Materials Project", "slab": {"atoms": 60, "thickness_A": 16.4, "surface_cell": {"a": 5.51, "b": 7.76, "gamma": 90.0}}}, "values": {"mean_surface_energy_J_per_m2": null, "ionisation_energy_eV": null, "electron_affinity_eV": null}, "ground_state": {"method": "r²SCAN+U", "program": "dft", "energy_above_hull_meV_per_atom": 8, "magnetic_order": "ferromagnetic"}, "notes_on_the_results": {"notes": ["The slab, or the cell that it's set against, may not have kept the crystal's state of spins and orbitals, since the slab has under a quarter of that cell's gap. So its figures are unreliable, and none is given as a value.", "The cut breaks 14.0 Sr–O (2.71 to 3.00 Å), 4.7 Bi–O (2.34 Å), 4.7 Fe–O (1.99 to 2.03 Å) and 4.7 Mn–O (1.89 to 1.95 Å) bonds per nm², for the two new faces together."], "on_the_method": {"known_error": "None applies, since it gives no value."}}, "run_times": {"this_property": ["The learned potential PET-OMat, first guess at the structure, which DFT may not use (10 atoms): 11 s on 4 vCPUs (AMD EPYC).", "The learned potential PET-OMat, screening and relaxations of candidate slabs, 5 runs (at most 96 atoms): from 54 s (1 face) to 5.5 min (13 faces) on 16 vCPUs (AMD EPYC), summing to 12 min.", "r²SCAN+U single point, 33 runs (spin-polarised): from 16 s (20 atoms, 54 k-points) to 25 min (120 atoms, 35 k-points, cell with vacuum) on 16 vCPUs (AMD EPYC), summing to 2.5 h.", "r²SCAN+U single point, 7 runs (10 atoms, spin-polarised): from 24 s (96 k-points) to 85 s (312 k-points) on 4 vCPUs, summing to 5.0 min.", "r²SCAN+U relaxation in a fixed cell, 10 runs (spin-polarised, cell with vacuum): from 65 s (40 atoms, 9 k-points, 6 steps) to 13 min (80 atoms, 28 k-points, 7 steps) on 16 vCPUs (AMD EPYC), summing to 52 min.", "r²SCAN+U relaxation in a fixed cell (120 atoms, 20 k-points, spin-polarised, cell with vacuum, 10 steps): 12 min on 32 vCPUs (AMD EPYC).", "r²SCAN+U single point with band energies, 3 runs (spin-polarised, cell with vacuum): from 4.2 min (60 atoms, 24 k-points, bands at 29 k-points) to 24 min (120 atoms, 35 k-points, bands at 17 k-points) on 16 vCPUs (AMD EPYC), summing to 37 min.", "r²SCAN+U single point with band energies (10 atoms, 4×4×4 k-mesh, bands at 1 k-point, spin-polarised): 10 s on 4 vCPUs (AMD EPYC).", "HSE06 single point (10 atoms, 4×4×4 k-mesh, spin-polarised): 26 s on 16 vCPUs (Intel Xeon).", "HSE06 single point, 4 runs (spin-polarised, cell with vacuum): from 3.6 min (40 atoms, 9 k-points) to 16 min (80 atoms, 6 k-points) on 16 vCPUs (AMD EPYC), summing to 33 min.", "Together these used 83 vCPU-hours.", "These runs were for 9 cuts of its faces together."]}}